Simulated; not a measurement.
{"formula": "Ca3Ga2Al9", "space_group": "Immm", "property": "orbital make-up of the electronic states", "method": {"name": "r²SCAN, with Löwdin's projections of the states", "program": "our DFT code", "known_error": "In our tests on 61 crystals, our DFT code and VASP agreed within 0.05 eV on a centre and 1 point on a share nine times in ten, but another choice of orbitals often changes a share by 10 to 60% of itself, and typically moves a centre by 0.1 eV, or by 0.3 for an early metal's d and 0.7 for a metal's p."}, "notes": ["Our DFT code projects the states on free atoms' orbitals, made orthogonal by Löwdin's method, and our own script averages over energy, so counts and shares are approximate.", "A shell's centre is the mean energy of the middle 80% of its filled states, over all its element's atoms, and its marks are the means around their 10% and 90% points. Its count includes its share of the bonds, so a formally empty shell has one too.", "Energies are from the Fermi level, and states are counted down to −17 eV. A shell may have gaps between its marks, so its centre is a mean and needn't be a level. Weight in a distant band can pull a mark far out, and the centre too.", "Densities of states are of both spins, and are converged to about 5%, except beside narrow peaks and in dips. Those at the Fermi level are averaged over about 0.1 eV, so beside a steep edge they take in its tail.", "The rest of the states lies in shells that aren't named, such as most elements' outer s, or in no orbital, as between the atoms. Most metals' empty p shells aren't projected on, so their neighbours' counts and shares take in part of that weight.", "The empty d shell of Ca is projected on for the shares, and not for the counts.", "The d shell of Ca is wide enough to take in part of the neighbours' states, so its weight at the Fermi level can be too high."], "values": {"filled_shells": {"Ga 4s": {"electrons_per_atom": 1.2, "centre_eV": -6.33, "lower_mark_eV": -9.6, "upper_mark_eV": -1.1}, "Ga 4p": {"electrons_per_atom": 2.3, "centre_eV": -3.72, "lower_mark_eV": -7.5, "upper_mark_eV": -0.9}, "Al 3p": {"electrons_per_atom": 2.3, "centre_eV": -3.27, "lower_mark_eV": -7.4, "upper_mark_eV": -0.8}}, "states_at_the_fermi_level_per_eV_per_atom": 0.32, "mean_states_per_eV_per_atom_in_ranges_from_the_fermi_level": {"−1.5 to 0 eV": 0.35, "−0.3 to 0 eV": 0.28, "0 to 0.3 eV": 0.35, "0 to 1.5 eV": 0.42}, "shares_at_the_fermi_level_percent": {"Al 3p": 49, "Ca 3d": 20, "Ga 4p": 7, "Ga 4s": 5, "the rest": 19}, "states_at_the_fermi_level_per_eV_per_atom_of_its_element": {"Ca 3d": 0.29, "Ga 4s": 0.1, "Ga 4p": 0.17, "Al 3p": 0.24}}, "structure": {"cell": {"a": 4.484, "b": 10.069, "c": 12.491}, "sites": [["Ca", "2a", 0, 0, 0], ["Ca", "4i", 0, 0, 0.3075], ["Ga", "4h", 0, 0.1937, 0.5], ["Al", "2d", 0.5, 0, 0.5], ["Al", "8l", 0, 0.2757, 0.1433], ["Al", "8l", 0, 0.3695, 0.3455]], "relaxed_in": "r²SCAN", "starting_structure": "a calculated one from the Alexandria database"}, "ground_state": {"method": "r²SCAN", "program": "our DFT code", "energy_above_hull_meV_per_atom": 65, "magnetic_order": "none"}, "notes_on_the_results": {"notes": ["Within 1.5 eV of the Fermi level the density of states, per eV and atom and averaged over about 0.1 eV, is highest (0.64) at +1.35 eV. Within 1.5 eV of the Fermi level it is lowest (0.26) at +0.70 eV."]}, "run_times": {"this_property": ["Our DFT code, r²SCAN single point with density of states, 2 runs (14 atoms, 9×9×9 k-mesh, 16×16×16 k-mesh for the density of states): 59 to 60 s each on 16 vCPUs (AMD EPYC).", "Of these, the runs added for the analysis of the shells (methods run: r²SCAN) used 16 vCPU-minutes.", "Of these, the runs added for the analysis of the Fermi level (methods run: r²SCAN) used 16 vCPU-minutes.", "A calculation may also rest on runs that weren't added for it."]}}